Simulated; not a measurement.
{"material": "Zn₀.₈₇₅Cd₀.₁₂₅Te/Al₀.₆₂₅Ga₀.₃₇₅Sb on InAs(110)", "family": "junctions between semiconductors of different families", "design": {"substrate": "InAs", "face": "110", "first": "Zn0.875Cd0.125Te", "second": "Al0.625Ga0.375Sb"}, "junction": "Zn₀.₈₇₅Cd₀.₁₂₅Te/Al₀.₆₂₅Ga₀.₃₇₅Sb on InAs(110)", "substrate": "InAs", "face": "110", "method": "VASP. Each layer is strained to the substrate's lattice and relaxed in r²SCAN+rVV10. Its band edges are HSE06's, plus the shift that spin–orbit coupling gives the valence edge in r²SCAN. A superlattice of the two, relaxed in r²SCAN, lines them up. An alloy's conduction edge is the centre of its lowest unfolded valley. Its valence edge comes from the centre of its cell's three top levels, split again by the standard three-band formula, with its parents' calculated splitting under this strain and the cell's own strength of spin–orbit coupling.", "check_against_measurements": {"summary": "Against 14 measured junctions between families, the barrier for holes missed by 0.38 eV on average and by up to 0.75. Ten have germanium or its tin alloy as one side, six of them from one laboratory, and all ten steps came out too large in size. Only two join a III–V to a II–VI, and both came out about 0.2 eV too small. The other two, with silicon and copper chloride, came out 0.6 eV too small, and silicon-rich layers were left out of these rules after that was seen. Ten were measured on (001), where the offset depends on the interface's make-up, and all were calculated on (110). Barriers for electrons missed by 0.34 on average, their changes were no better than predicting none, and the gaps weren't scored.", "properties": {"barrier for holes": {"bar": "missed, with values 0.38 eV off on average against a bar of 0.34, though its error in a change is 0.17 where predicting no change has 0.49", "least_change_taken_as_resolved": "0.65 eV"}}, "failed": {"barrier for electrons": "an error in a change of 0.34 eV, against a bar of 0.17 and 0.33 for predicting no change"}}, "limits": "The atoms are at rest and the interfaces abrupt. Each layer is taken as coherent and uniform, whether or not it could be grown so. This method's gaps are mostly too small, by up to about 0.3 eV in cubic III–V compounds, 0.5 in cubic II–VI ones and 0.9 in ZnO, so it can close a narrow gap that is really open. Real interfaces between families mix and dope each other, which is left out. Against the centre of the top levels in cells of 256 atoms, in r²SCAN without spin–orbit coupling, an alloy's valence edge was mostly within 0.04 eV, but up to 0.12 too low in alloys of very unlike anions, whose highest, partly localised level lay up to 0.18 above it. The small cell also mixes the valleys, so the conduction edge can lie 0.3 eV above the cell's lowest level, and is then uncertain by about 0.1.", "definition": "A barrier is the step in energy that a carrier meets in passing from the first layer into the second, as the mean of the superlattice's two interfaces. For electrons it is the second layer's conduction edge less the first's, and for holes the first layer's valence edge less the second's.", "barriers_eV": {"HSE06": {"electrons": -0.076, "holes": -0.61}, "HSE06 with spin–orbit coupling": {"electrons": -0.076, "holes": -0.548}}, "alignment_as_calculated": "of type I, with both carriers in the second layer, though its smaller barrier is near enough to zero for the method's error to change the type", "first_layer": {"material": "Zn0.875Cd0.125Te", "cell": "one special quasirandom structure of 32 atoms", "unstrained_a_by_Vegards_law_A": 6.142, "mean_strain_in_plane_percent": -0.91, "strain_along_growth_axis_percent": 0.67, "mean_tensile_stress_in_plane_GPa": -0.9, "mean_bond_lengths_A": {"Cd–Te": 2.773, "Zn–Te": 2.633}, "band_gap_eV": {"HSE06": 2.111, "HSE06 with spin–orbit coupling": 1.85}, "HSE06_valleys_above_conduction_edge_eV": {"Γ": [0.0], "L": [0.55, 0.55, 0.42, 0.42], "Δ": [0.83, 0.84, 0.72], "X": [0.91, 0.9, 0.72]}, "splitting_of_top_two_valence_bands_from_its_parents_under_this_strain_eV": 0.064, "small_cells_own_highest_level_above_the_valence_edge_eV": -0.002, "structure_before_relaxing": {"cell_A": [[8.607, 0.0, 0.0], [0.0, 12.172, 0.0], [0.0, 0.0, 8.734]], "symbols": ["Zn", "Te", "Zn", "Te", "Zn", "Te", "Zn", "Te", "Zn", "Te", "Zn", "Te", "Zn", "Te", "Zn", "Te", "Zn", "Te", "Zn", "Te", "Cd", "Te", "Zn", "Te", "Zn", "Te", "Zn", "Te", "Zn", "Te", "Cd", "Te"], "positions_A": [[0.0, 0.0, 1.092], [0.0, 1.522, 3.275], [2.152, 3.043, 3.275], [2.152, 4.564, 1.092], [0.0, 0.0, 5.459], [0.0, 1.522, 7.642], [2.152, 3.043, 7.642], [2.152, 4.564, 5.459], [0.0, 6.086, 1.092], [0.0, 7.608, 3.275], [2.152, 9.129, 3.275], [2.152, 10.65, 1.092], [0.0, 6.086, 5.459], [0.0, 7.608, 7.642], [2.152, 9.129, 7.642], [2.152, 10.65, 5.459], [4.303, 0.0, 1.092], [4.303, 1.522, 3.275], [6.455, 3.043, 3.275], [6.455, 4.564, 1.092], [4.303, 0.0, 5.459], [4.303, 1.522, 7.642], [6.455, 3.043, 7.642], [6.455, 4.564, 5.459], [4.303, 6.086, 1.092], [4.303, 7.608, 3.275], [6.455, 9.129, 3.275], [6.455, 10.65, 1.092], [4.303, 6.086, 5.459], [4.303, 7.608, 7.642], [6.455, 9.129, 7.642], [6.455, 10.65, 5.459]]}, "structure_after_relaxing": {"cell_A": [[8.607, 0.0, 0.0], [0.0, 12.172, 0.0], [0.0, 0.0, 8.744]], "symbols": ["Zn", "Te", "Zn", "Te", "Zn", "Te", "Zn", "Te", "Zn", "Te", "Zn", "Te", "Zn", "Te", "Zn", "Te", "Zn", "Te", "Zn", "Te", "Cd", "Te", "Zn", "Te", "Zn", "Te", "Zn", "Te", "Zn", "Te", "Cd", "Te"], "positions_A": [[0.024, 0.034, 1.108], [0.015, 1.541, 3.28], [2.133, 3.079, 3.267], [2.138, 4.553, 1.104], [0.027, 0.034, 5.449], [-0.001, 1.514, 7.649], [2.128, 3.071, 7.667], [2.15, 4.528, 5.456], [0.017, 6.069, 1.111], [0.002, 7.573, 3.264], [2.14, 9.108, 3.258], [2.152, 10.643, 1.094], [0.017, 6.062, 5.44], [0.092, 7.487, 7.657], [2.138, 9.112, 7.675], [2.059, 10.55, 5.468], [4.278, 0.032, 1.112], [4.299, 1.633, 3.183], [6.483, 3.088, 3.264], [6.468, 4.586, 1.093], [4.278, 0.044, 5.456], [4.305, 1.607, 7.753], [6.479, 3.082, 7.666], [6.456, 4.56, 5.464], [4.284, 6.064, 1.113], [4.3, 7.591, 3.276], [6.464, 9.096, 3.252], [6.452, 10.735, 1.195], [4.285, 6.063, 5.444], [4.208, 7.506, 7.652], [6.463, 9.121, 7.677], [6.55, 10.641, 5.359]]}}, "second_layer": {"material": "Al0.625Ga0.375Sb", "cell": "one special quasirandom structure of 32 atoms", "unstrained_a_by_Vegards_law_A": 6.144, "mean_strain_in_plane_percent": -0.94, "strain_along_growth_axis_percent": 0.61, "mean_tensile_stress_in_plane_GPa": -1.2, "mean_bond_lengths_A": {"Al–Sb": 2.654, "Ga–Sb": 2.641}, "band_gap_eV": {"HSE06": 1.425, "HSE06 with spin–orbit coupling": 1.227}, "HSE06_valleys_above_conduction_edge_eV": {"L": [0.15, 0.15, 0.0, 0.0], "Δ": [0.11, 0.11, 0.03], "X": [0.18, 0.18, 0.08], "Γ": [0.22]}, "splitting_of_top_two_valence_bands_from_its_parents_under_this_strain_eV": 0.078, "small_cells_own_highest_level_above_the_valence_edge_eV": -0.003, "structure_before_relaxing": {"cell_A": [[8.607, 0.0, 0.0], [0.0, 12.172, 0.0], [0.0, 0.0, 8.739]], "symbols": ["Al", "Sb", "Al", "Sb", "Al", "Sb", "Al", "Sb", "Al", "Sb", "Al", "Sb", "Ga", "Sb", "Ga", "Sb", "Al", "Sb", "Al", "Sb", "Ga", "Sb", "Al", "Sb", "Ga", "Sb", "Al", "Sb", "Ga", "Sb", "Ga", "Sb"], "positions_A": [[0.0, 0.0, 1.092], [0.0, 1.522, 3.277], [2.152, 3.043, 3.277], [2.152, 4.564, 1.092], [0.0, 0.0, 5.462], [0.0, 1.522, 7.646], [2.152, 3.043, 7.646], [2.152, 4.564, 5.462], [0.0, 6.086, 1.092], [0.0, 7.608, 3.277], [2.152, 9.129, 3.277], [2.152, 10.65, 1.092], [0.0, 6.086, 5.462], [0.0, 7.608, 7.646], [2.152, 9.129, 7.646], [2.152, 10.65, 5.462], [4.303, 0.0, 1.092], [4.303, 1.522, 3.277], [6.455, 3.043, 3.277], [6.455, 4.564, 1.092], [4.303, 0.0, 5.462], [4.303, 1.522, 7.646], [6.455, 3.043, 7.646], [6.455, 4.564, 5.462], [4.303, 6.086, 1.092], [4.303, 7.608, 3.277], [6.455, 9.129, 3.277], [6.455, 10.65, 1.092], [4.303, 6.086, 5.462], [4.303, 7.608, 7.646], [6.455, 9.129, 7.646], [6.455, 10.65, 5.462]]}, "structure_after_relaxing": {"cell_A": [[8.607, 0.0, 0.0], [0.0, 12.172, 0.0], [0.0, 0.0, 8.742]], "symbols": ["Al", "Sb", "Al", "Sb", "Al", "Sb", "Al", "Sb", "Al", "Sb", "Al", "Sb", "Ga", "Sb", "Ga", "Sb", "Al", "Sb", "Al", "Sb", "Ga", "Sb", "Al", "Sb", "Ga", "Sb", "Al", "Sb", "Ga", "Sb", "Ga", "Sb"], "positions_A": [[-0.0, 0.0, 1.086], [-0.0, 1.514, 3.278], [2.157, 3.056, 3.283], [2.161, 4.564, 1.091], [-0.0, 0.006, 5.471], [0.0, 1.523, 7.651], [2.157, 3.058, 7.645], [2.152, 4.576, 5.466], [0.0, 6.101, 1.092], [0.0, 7.597, 3.292], [2.156, 9.129, 3.283], [2.152, 10.628, 1.083], [0.0, 6.1, 5.47], [-0.0, 7.612, 7.639], [2.157, 9.129, 7.643], [2.161, 10.641, 5.473], [4.303, -0.001, 1.086], [4.303, 1.502, 3.29], [6.45, 3.056, 3.283], [6.445, 4.564, 1.091], [4.303, -0.002, 5.471], [4.303, 1.51, 7.638], [6.45, 3.058, 7.645], [6.455, 4.576, 5.466], [4.303, 6.098, 1.089], [4.303, 7.585, 3.278], [6.45, 9.129, 3.283], [6.455, 10.628, 1.083], [4.303, 6.099, 5.467], [4.303, 7.6, 7.649], [6.45, 9.129, 7.643], [6.446, 10.641, 5.473]]}}, "superlattice_before_relaxing": {"cell_A": [[8.607, 0.0, 0.0], [0.0, 12.172, 0.0], [0.0, 0.0, 34.973]], "symbols": ["Zn", "Te", "Zn", "Te", "Zn", "Te", "Zn", "Te", "Zn", "Te", "Zn", "Te", "Zn", "Te", "Zn", "Te", "Zn", "Te", "Zn", "Te", "Cd", "Te", "Zn", "Te", "Zn", "Te", "Zn", "Te", "Zn", "Te", "Cd", "Te", "Zn", "Te", "Zn", "Te", "Zn", "Te", "Zn", "Te", "Zn", "Te", "Zn", "Te", "Zn", "Te", "Zn", "Te", "Zn", "Te", "Zn", "Te", "Cd", "Te", "Zn", "Te", "Zn", "Te", "Zn", "Te", "Zn", "Te", "Cd", "Te", "Al", "Sb", "Al", "Sb", "Al", "Sb", "Al", "Sb", "Al", "Sb", "Al", "Sb", "Ga", "Sb", "Ga", "Sb", "Al", "Sb", "Al", "Sb", "Ga", "Sb", "Al", "Sb", "Ga", "Sb", "Al", "Sb", "Ga", "Sb", "Ga", "Sb", "Al", "Sb", "Al", "Sb", "Al", "Sb", "Al", "Sb", "Al", "Sb", "Al", "Sb", "Ga", "Sb", "Ga", "Sb", "Al", "Sb", "Al", "Sb", "Ga", "Sb", "Al", "Sb", "Ga", "Sb", "Al", "Sb", "Ga", "Sb", "Ga", "Sb"], "positions_A": [[0.024, 0.034, 1.108], [0.015, 1.541, 3.28], [2.133, 3.079, 3.267], [2.138, 4.553, 1.104], [0.027, 0.034, 5.449], [8.606, 1.514, 7.649], [2.128, 3.071, 7.667], [2.15, 4.528, 5.456], [0.017, 6.069, 1.111], [0.002, 7.573, 3.264], [2.14, 9.108, 3.258], [2.152, 10.643, 1.094], [0.017, 6.062, 5.44], [0.092, 7.487, 7.657], [2.138, 9.112, 7.675], [2.059, 10.55, 5.468], [4.278, 0.032, 1.112], [4.299, 1.633, 3.183], [6.483, 3.088, 3.264], [6.468, 4.586, 1.093], [4.278, 0.044, 5.456], [4.305, 1.607, 7.753], [6.479, 3.082, 7.666], [6.456, 4.56, 5.464], [4.284, 6.064, 1.113], [4.3, 7.591, 3.276], [6.464, 9.096, 3.252], [6.452, 10.735, 1.195], [4.285, 6.063, 5.444], [4.208, 7.506, 7.652], [6.463, 9.121, 7.677], [6.55, 10.641, 5.359], [0.024, 0.034, 9.852], [0.015, 1.541, 12.024], [2.133, 3.079, 12.011], [2.138, 4.553, 9.849], [0.027, 0.034, 14.193], [8.606, 1.514, 16.394], [2.128, 3.071, 16.411], [2.15, 4.528, 14.2], [0.017, 6.069, 9.855], [0.002, 7.573, 12.009], [2.14, 9.108, 12.002], [2.152, 10.643, 9.838], [0.017, 6.062, 14.185], [0.092, 7.487, 16.401], [2.138, 9.112, 16.419], [2.059, 10.55, 14.212], [4.278, 0.032, 9.856], [4.299, 1.633, 11.928], [6.483, 3.088, 12.008], [6.468, 4.586, 9.837], [4.278, 0.044, 14.2], [4.305, 1.607, 16.498], [6.479, 3.082, 16.41], [6.456, 4.56, 14.209], [4.284, 6.064, 9.857], [4.3, 7.591, 12.021], [6.464, 9.096, 11.996], [6.452, 10.735, 9.939], [4.285, 6.063, 14.188], [4.208, 7.506, 16.396], [6.463, 9.121, 16.421], [6.55, 10.641, 14.104], [8.607, 0.0, 18.575], [8.607, 1.514, 20.766], [2.157, 3.056, 20.771], [2.161, 4.564, 18.579], [8.607, 0.006, 22.959], [8.607, 1.523, 25.139], [2.157, 3.058, 25.134], [2.152, 4.576, 22.954], [8.607, 6.101, 18.58], [8.607, 7.597, 20.78], [2.156, 9.129, 20.771], [2.152, 10.628, 18.571], [8.607, 6.1, 22.958], [8.607, 7.612, 25.127], [2.157, 9.129, 25.132], [2.161, 10.641, 22.962], [4.303, 12.171, 18.575], [4.303, 1.502, 20.778], [6.45, 3.056, 20.771], [6.445, 4.564, 18.579], [4.303, 12.17, 22.959], [4.303, 1.51, 25.127], [6.45, 3.058, 25.134], [6.455, 4.576, 22.954], [4.303, 6.098, 18.577], [4.303, 7.585, 20.767], [6.45, 9.129, 20.771], [6.455, 10.628, 18.571], [4.303, 6.099, 22.956], [4.303, 7.6, 25.137], [6.45, 9.129, 25.132], [6.446, 10.641, 22.962], [8.607, 0.0, 27.317], [8.607, 1.514, 29.509], [2.157, 3.056, 29.514], [2.161, 4.564, 27.322], [8.607, 0.006, 31.702], [8.607, 1.523, 33.881], [2.157, 3.058, 33.876], [2.152, 4.576, 31.697], [8.607, 6.101, 27.323], [8.607, 7.597, 29.523], [2.156, 9.129, 29.513], [2.152, 10.628, 27.314], [8.607, 6.1, 31.701], [8.607, 7.612, 33.87], [2.157, 9.129, 33.874], [2.161, 10.641, 31.704], [4.303, 12.171, 27.317], [4.303, 1.502, 29.521], [6.45, 3.056, 29.514], [6.445, 4.564, 27.322], [4.303, 12.17, 31.702], [4.303, 1.51, 33.869], [6.45, 3.058, 33.876], [6.455, 4.576, 31.697], [4.303, 6.098, 27.319], [4.303, 7.585, 29.509], [6.45, 9.129, 29.513], [6.455, 10.628, 27.314], [4.303, 6.099, 31.698], [4.303, 7.6, 33.879], [6.45, 9.129, 33.874], [6.446, 10.641, 31.704]]}, "superlattice_after_relaxing": {"cell_A": [[8.607, 0.0, 0.0], [0.0, 12.172, 0.0], [0.0, 0.0, 34.973]], "symbols": ["Zn", "Te", "Zn", "Te", "Zn", "Te", "Zn", "Te", "Zn", "Te", "Zn", "Te", "Zn", "Te", "Zn", "Te", "Zn", "Te", "Zn", "Te", "Cd", "Te", "Zn", "Te", "Zn", "Te", "Zn", "Te", "Zn", "Te", "Cd", "Te", "Zn", "Te", "Zn", "Te", "Zn", "Te", "Zn", "Te", "Zn", "Te", "Zn", "Te", "Zn", "Te", "Zn", "Te", "Zn", "Te", "Zn", "Te", "Cd", "Te", "Zn", "Te", "Zn", "Te", "Zn", "Te", "Zn", "Te", "Cd", "Te", "Al", "Sb", "Al", "Sb", "Al", "Sb", "Al", "Sb", "Al", "Sb", "Al", "Sb", "Ga", "Sb", "Ga", "Sb", "Al", "Sb", "Al", "Sb", "Ga", "Sb", "Al", "Sb", "Ga", "Sb", "Al", "Sb", "Ga", "Sb", "Ga", "Sb", "Al", "Sb", "Al", "Sb", "Al", "Sb", "Al", "Sb", "Al", "Sb", "Al", "Sb", "Ga", "Sb", "Ga", "Sb", "Al", "Sb", "Al", "Sb", "Ga", "Sb", "Al", "Sb", "Ga", "Sb", "Al", "Sb", "Ga", "Sb", "Ga", "Sb"], "positions_A": [[0.005, -0.029, 1.046], [0.019, 1.442, 3.26], [2.145, 2.98, 3.223], [2.151, 4.556, 1.091], [0.03, -0.038, 5.436], [8.609, 1.435, 7.638], [2.135, 2.989, 7.647], [2.156, 4.431, 5.423], [0.006, 6.11, 1.008], [0.005, 7.476, 3.264], [2.142, 9.013, 3.259], [2.156, 10.584, 1.12], [0.023, 5.974, 5.434], [0.092, 7.415, 7.639], [2.143, 9.037, 7.656], [2.063, 10.477, 5.452], [4.307, -0.035, 0.985], [4.315, 1.529, 3.115], [6.493, 2.987, 3.262], [6.465, 4.551, 1.112], [4.28, -0.022, 5.42], [4.31, 1.524, 7.734], [6.482, 3.003, 7.655], [6.459, 4.471, 5.451], [4.304, 6.111, 1.043], [4.304, 7.508, 3.292], [6.47, 9.003, 3.191], [6.459, 10.582, 1.074], [4.287, 5.976, 5.441], [4.213, 7.431, 7.638], [6.463, 9.06, 7.623], [6.553, 10.569, 5.29], [0.024, -0.041, 9.835], [0.02, 1.466, 12.006], [2.142, 3.004, 11.989], [2.14, 4.478, 9.825], [0.027, -0.053, 14.165], [8.605, 1.487, 16.345], [2.122, 3.096, 16.459], [2.154, 4.453, 14.177], [0.018, 6.001, 9.838], [0.002, 7.501, 11.997], [2.142, 9.038, 11.982], [2.153, 10.566, 9.818], [0.016, 5.976, 14.163], [0.087, 7.451, 16.372], [2.147, 9.11, 16.457], [2.06, 10.469, 14.189], [4.279, -0.043, 9.842], [4.306, 1.548, 11.926], [6.488, 3.011, 11.987], [6.469, 4.511, 9.82], [4.279, -0.042, 14.207], [4.303, 1.58, 16.492], [6.481, 3.101, 16.445], [6.453, 4.483, 14.179], [4.286, 5.994, 9.843], [4.301, 7.521, 12.007], [6.464, 9.029, 11.976], [6.454, 10.654, 9.906], [4.286, 5.988, 14.17], [4.212, 7.463, 16.37], [6.454, 9.13, 16.49], [6.552, 10.554, 14.094], [8.629, 0.062, 18.619], [8.611, 1.604, 20.783], [2.15, 3.145, 20.829], [2.135, 4.559, 18.597], [8.602, 0.076, 22.968], [8.603, 1.598, 25.147], [2.15, 3.139, 25.16], [2.146, 4.674, 22.993], [8.616, 6.104, 18.659], [8.604, 7.699, 20.782], [2.155, 9.232, 20.768], [2.15, 10.675, 18.534], [8.6, 6.196, 22.964], [8.6, 7.689, 25.146], [2.151, 9.203, 25.153], [2.157, 10.713, 22.98], [4.273, 12.237, 18.68], [4.291, 1.6, 20.84], [6.449, 3.14, 20.786], [6.463, 4.591, 18.564], [4.301, 12.24, 22.997], [4.299, 1.593, 25.152], [6.448, 3.138, 25.151], [6.454, 4.659, 22.969], [4.285, 6.051, 18.662], [4.298, 7.674, 20.759], [6.444, 9.226, 20.818], [6.45, 10.771, 18.677], [4.303, 6.189, 22.96], [4.3, 7.676, 25.154], [6.445, 9.204, 25.178], [6.442, 10.711, 23.015], [8.604, 0.078, 27.33], [8.604, 1.587, 29.523], [2.152, 3.128, 29.54], [2.155, 4.636, 27.35], [8.606, 0.098, 31.727], [8.607, 1.541, 33.947], [2.153, 3.06, 33.855], [2.149, 4.644, 31.725], [8.604, 6.172, 27.334], [8.604, 7.666, 29.531], [2.152, 9.199, 29.533], [2.147, 10.704, 27.335], [8.606, 6.176, 31.711], [8.607, 7.641, 33.898], [2.158, 9.132, 33.816], [2.158, 10.729, 31.716], [4.298, 12.246, 27.333], [4.3, 1.58, 29.524], [6.449, 3.13, 29.54], [6.445, 4.635, 27.345], [4.302, 12.261, 31.705], [4.304, 1.534, 33.898], [6.454, 3.062, 33.868], [6.455, 4.644, 31.731], [4.3, 6.166, 27.332], [4.301, 7.655, 29.52], [6.449, 9.198, 29.533], [6.451, 10.709, 27.348], [4.301, 6.172, 31.71], [4.305, 7.626, 33.911], [6.45, 9.131, 33.794], [6.447, 10.731, 31.705]]}, "run_times": ["r²SCAN+rVV10 relaxation of a strained layer in VASP, 2 runs (32 atoms): 1,033 to 2,017 s each on 16 vCPUs (Intel Xeon).", "r²SCAN and HSE06 levels of a strained layer in VASP, 2 runs (32 atoms): 1,180 to 2,288 s each on 16 vCPUs (AMD EPYC, Intel Xeon).", "r²SCAN levels of a strained layer, without and with spin–orbit coupling, in VASP, 2 runs (32 atoms): 734 to 753 s each on 16 vCPUs (AMD EPYC).", "r²SCAN relaxation of the superlattice in VASP (128 atoms): 2,694 s on 60 vCPUs (AMD EPYC)."]}